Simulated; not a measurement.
{"material": "amorphous SiO₂/largely crystalline HfO₂ with an oxide layer of 75% Ta and 25% Ca", "family": "dipole layers between amorphous silica and largely crystalline hafnia", "design": {"dopant": "Ca", "codopant": "Ta", "share": 75}, "added_cations_1e14_per_cm2": {"Ca": 1.81, "Ta": 5.44}, "method": "Learned potentials made this structure. NEP89 quenched the two films, and PET-MAD relaxed them, and then, with every mass set to 25 u, melted the middle of the stack at 5000 K, held it at 3200 K for 4.5 ps, cooled it to 1400 K in 9 ps and then to 100 K, and relaxed it. r²SCAN at 500 eV (PAW, Γ point, dipole correction) then relaxed it for up to 12 steps, towards 0.12 eV/Å. Atoms tagged 0 stayed where the potentials put them, and those tagged 2 moved as one body. The undoped stacks' and crystalline oxides' values were calculated beforehand in the DFT code, with the same PAW files. A threshold shift is the vacuum step of a blank, which is the same stack with a layer of HfO₂, less this stack's.", "check_against_measurements": "This method missed its check: for six elements, differences between mean shifts were 0.32 V off, where 0.25 was allowed and predicting no change gives 0.44. That supports a large change's direction, and not its size. The other quantities are unchecked. No measured shift was compared for Ca.", "limits": "There is no silicon channel, gate metal or fixed charge, and the layer was put at the interface by hand. The potentials have no explicit long-range electrostatics. PET-MAD's energies favour large dipoles more than r²SCAN's do, so it probably exaggerates differences between layers. The slab's free faces can set its gap. The melt's height is fixed by an assumed volume for each oxide, which the added thickness mostly repeats.", "note": "This is one small glass. Its step scatters from glass to glass by 0.6 to 1.2 V, depending on the layer, so only the mean of many is a prediction. A state's shares are as the DFT code divides it among the atoms, and another division would give other shares.", "zero_of_the_shifts": "The blank only adds HfO₂ to HfO₂, which should shift nothing, yet its vacuum step lies 0.26 ± 0.05 V from that of the stack with no layer, for an unknown cause. So the zero of these shifts is unsure by about that much, and those from the blank were mostly more negative than the measured ones.", "threshold_shift_of_all_cells_V": {"mean": -0.268, "standard_error": 0.07, "cells": 128, "mean_from_the_stack_with_no_layer": -0.003}, "r2SCAN": {"vacuum_step_hafnia_less_silica_eV": -0.965, "slab_gap_eV": 3.52, "highest_filled_state_shares": {"Si": 0.0, "O": 0.95, "Hf": 0.05, "Ta": 0.0, "Ca": 0.0}, "lowest_empty_state_shares": {"Si": 0.01, "O": 0.35, "Hf": 0.05, "Ta": 0.59, "Ca": 0.01}, "threshold_shift_V": -0.948, "largest_force_left_eV_per_angstrom": 0.091, "dopants": {"Ca": {"effective_coordination_number": 5.13, "oxygen_bond_angstrom": 2.408, "share_of_its_oxygens_on_Si": 0.36, "share_of_its_oxygens_on_Hf": 0.73}, "Ta": {"effective_coordination_number": 5.09, "oxygen_bond_angstrom": 1.949, "share_of_its_oxygens_on_Si": 0.32, "share_of_its_oxygens_on_Hf": 0.52}}, "Si_O_Si_bridges": 41, "oxygens_on_one_Si": 14, "O_O_bonds": 0}, "structure_from_the_learned_potentials": {"cell_angstrom": [10.5, 10.5, 29.0], "elements": "Si Si O O O O Si Si O Si Si Si O O Si O O O O O Si Si Si O Si Si O O Si Si O Si O O O O O Si Si O O O O O O O O O O O Si O Si O O O Si O O O Si O O O O O O O O Si Si O O O O O O O O Hf Hf O Hf Hf O O Hf O O Hf Hf O O O Hf O O O O O O O Hf O O Hf Hf Hf Hf O O Hf Hf O O O Hf Hf O O O O O O Hf O O Hf Hf O O O O Hf O O Hf O O O Hf O Hf O Ta O Ca Ta Ca O O Ta O O O O O Ta O O Ta O O O O O O O Ta", "tags": "0101000101110111110101010110000011101111000110111011010110100001100110101222221122222221122112121212111111122221122122211121221212122111112211111111111111111111111111111", "positions_angstrom": [[0.085, 1.847, 6.114], [1.1, 8.217, 9.168], [5.733, 1.923, 8.777], [1.251, 3.236, 11.092], [9.48, 2.924, 5.483], [9.494, 8.159, 6.054], [8.336, 3.964, 6.11], [0.701, 6.001, 13.066], [6.788, 7.422, 5.825], [2.73, 2.695, 11.005], [6.059, 1.352, 10.37], [1.219, 0.014, 11.265], [6.843, 3.628, 5.536], [2.18, 6.708, 13.093], [4.905, 8.931, 10.915], [3.597, 3.468, 12.16], [8.18, 4.301, 15.043], [10.249, 0.577, 10.795], [8.656, 5.58, 6.006], [7.482, 0.771, 11.055], [0.212, 9.227, 6.406], [10.367, 4.0, 11.256], [4.4, 2.756, 8.382], [9.539, 3.523, 12.561], [8.275, 7.118, 6.486], [8.756, 7.614, 9.543], [0.307, 5.528, 11.571], [4.267, 8.167, 5.043], [3.259, 9.254, 5.793], [3.869, 7.798, 8.162], [1.657, 8.867, 5.682], [5.261, 3.991, 5.797], [3.026, 10.181, 14.519], [7.987, 6.613, 10.545], [0.032, 4.476, 19.163], [4.216, 2.88, 5.172], [3.736, 8.833, 12.057], [2.574, 7.113, 16.838], [9.208, 8.194, 14.204], [3.504, 3.154, 9.653], [1.594, 2.156, 5.565], [10.28, 0.24, 5.918], [2.362, 7.375, 8.59], [4.635, 8.123, 9.533], [1.051, 10.165, 12.829], [8.092, 7.309, 8.107], [8.566, 1.332, 8.953], [1.538, 9.181, 10.394], [6.117, 8.058, 11.531], [3.715, 9.208, 7.364], [6.733, 6.552, 11.575], [8.581, 9.213, 9.844], [5.203, 6.975, 5.722], [1.286, 2.416, 18.476], [8.313, 3.641, 7.691], [5.153, 0.002, 10.544], [8.78, 0.285, 10.17], [0.012, 2.103, 7.716], [10.346, 7.268, 9.56], [4.516, 6.73, 7.162], [3.172, 1.799, 5.842], [5.078, 5.465, 5.097], [3.427, 1.845, 7.453], [5.662, 5.309, 11.266], [9.6, 3.681, 9.87], [3.462, 0.288, 5.286], [4.916, 3.97, 7.409], [0.864, 1.955, 14.604], [5.831, 2.628, 11.36], [9.313, 2.744, 8.584], [5.186, 3.948, 12.098], [0.502, 9.185, 8.024], [3.011, 0.44, 18.392], [4.379, 4.208, 22.144], [1.902, 2.453, 23.902], [4.711, 5.958, 23.956], [9.961, 2.45, 23.956], [1.902, 5.955, 23.902], [5.107, 9.678, 16.613], [7.031, 8.432, 16.741], [3.268, 9.455, 22.429], [7.151, 9.456, 23.9], [5.856, 7.704, 23.53], [0.605, 4.2, 23.531], [4.379, 0.706, 22.145], [1.851, 7.705, 21.943], [0.604, 7.701, 23.53], [10.23, 9.246, 14.925], [3.932, 2.072, 16.442], [0.607, 0.701, 23.532], [8.519, 9.454, 22.429], [2.783, 5.903, 20.256], [5.904, 4.29, 16.374], [9.631, 0.702, 22.144], [4.08, 2.231, 18.577], [7.101, 7.701, 21.943], [8.806, 1.577, 13.852], [1.902, 9.453, 23.902], [1.266, 6.866, 17.78], [7.153, 5.956, 23.903], [6.104, 6.164, 19.262], [3.393, 9.072, 20.283], [7.231, 4.371, 19.822], [8.242, 4.079, 17.994], [8.057, 2.541, 20.31], [2.019, 7.738, 19.739], [1.926, 4.13, 19.793], [3.268, 5.957, 22.429], [5.854, 0.704, 23.531], [4.71, 9.454, 23.956], [7.149, 2.453, 23.901], [4.456, 9.594, 18.662], [7.541, 7.668, 19.789], [9.962, 5.952, 23.954], [1.851, 4.204, 21.946], [3.524, 7.753, 18.066], [8.518, 2.451, 22.43], [8.518, 5.952, 22.428], [4.708, 2.457, 23.957], [8.283, 9.52, 20.312], [9.552, 1.19, 18.655], [8.306, 7.383, 15.325], [9.629, 4.2, 22.145], [7.644, 10.0, 15.635], [3.268, 2.456, 22.429], [7.101, 0.703, 21.944], [5.988, 6.766, 16.477], [5.853, 4.205, 23.532], [4.698, 0.589, 15.331], [7.099, 4.206, 21.946], [8.448, 5.935, 20.328], [1.851, 0.706, 21.944], [9.63, 7.703, 22.142], [4.924, 5.386, 17.768], [5.375, 0.784, 19.46], [3.227, 4.146, 18.19], [7.448, 0.761, 19.653], [3.146, 2.59, 20.317], [4.38, 7.706, 22.142], [9.961, 9.452, 23.956], [0.935, 0.332, 18.556], [8.433, 7.67, 17.995], [6.487, 5.674, 14.698], [5.577, 3.668, 18.917], [1.104, 0.064, 14.749], [5.676, 10.483, 13.609], [2.399, 3.764, 15.807], [3.329, 8.049, 13.752], [9.729, 6.118, 17.065], [0.2, 3.993, 16.442], [4.831, 7.161, 14.121], [7.23, 2.835, 16.456], [6.371, 8.947, 18.681], [7.326, 6.289, 13.042], [8.333, 9.143, 13.196], [2.462, 1.082, 11.085], [2.351, 8.0, 15.516], [10.0, 3.04, 17.976], [6.432, 1.798, 15.106], [0.674, 4.757, 14.131], [9.764, 3.239, 14.465], [0.664, 9.109, 19.44], [9.07, 2.268, 16.246], [6.998, 1.581, 17.78], [3.377, 5.793, 16.361], [5.529, 4.265, 13.644], [10.13, 7.124, 13.462], [1.04, 0.096, 16.64], [7.517, 0.214, 13.938]]}, "structure_after_r2SCAN": {"cell_angstrom": [10.5, 10.5, 29.0], "elements": "Si Si O O O O Si Si O Si Si Si O O Si O O O O O Si Si Si O Si Si O O Si Si O Si O O O O O Si Si O O O O O O O O O O O Si O Si O O O Si O O O Si O O O O O O O O Si Si O O O O O O O O Hf Hf O Hf Hf O O Hf O O Hf Hf O O O Hf O O O O O O O Hf O O Hf Hf Hf Hf O O Hf Hf O O O Hf Hf O O O O O O Hf O O Hf Hf O O O O Hf O O Hf O O O Hf O Hf O Ta O Ca Ta Ca O O Ta O O O O O Ta O O Ta O O O O O O O Ta", "tags": "0101000101110111110101010110000011101111000110111011010110100001100110101222221122222221122112121212111111122221122122211121221212122111112211111111111111111111111111111", "positions_angstrom": [[0.085, 1.847, 6.114], [1.106, 8.216, 9.157], [5.733, 1.923, 8.777], [1.269, 3.198, 11.107], [9.48, 2.924, 5.483], [9.494, 8.159, 6.054], [8.336, 3.964, 6.11], [0.805, 5.964, 13.011], [6.788, 7.422, 5.825], [2.749, 2.671, 11.012], [6.099, 1.348, 10.36], [1.271, -0.03, 11.274], [6.843, 3.628, 5.536], [2.293, 6.64, 13.009], [4.957, 8.921, 10.874], [3.642, 3.438, 12.152], [8.282, 4.27, 14.975], [10.289, 0.547, 10.836], [8.656, 5.58, 6.006], [7.526, 0.743, 11.129], [0.212, 9.227, 6.406], [10.403, 4.005, 11.225], [4.4, 2.756, 8.382], [9.547, 3.539, 12.509], [8.275, 7.118, 6.486], [8.771, 7.615, 9.531], [0.375, 5.526, 11.514], [4.267, 8.167, 5.043], [3.259, 9.254, 5.793], [3.869, 7.798, 8.162], [1.657, 8.867, 5.682], [5.261, 3.991, 5.797], [3.134, 10.14, 14.445], [8.007, 6.588, 10.499], [0.13, 4.448, 18.962], [4.216, 2.88, 5.172], [3.763, 8.848, 11.975], [2.638, 7.089, 16.698], [9.276, 8.183, 14.099], [3.507, 3.144, 9.656], [1.594, 2.156, 5.565], [10.28, 0.24, 5.918], [2.362, 7.375, 8.59], [4.674, 8.102, 9.505], [1.14, 9.995, 12.805], [8.092, 7.309, 8.107], [8.564, 1.352, 9.023], [1.584, 9.18, 10.352], [6.155, 8.04, 11.498], [3.715, 9.208, 7.364], [6.754, 6.527, 11.52], [8.596, 9.216, 9.834], [5.203, 6.975, 5.722], [1.313, 2.339, 18.46], [8.313, 3.641, 7.691], [5.227, -0.02, 10.479], [8.824, 0.27, 10.209], [0.012, 2.103, 7.716], [10.357, 7.27, 9.556], [4.516, 6.73, 7.162], [3.172, 1.799, 5.842], [5.078, 5.465, 5.097], [3.427, 1.845, 7.453], [5.665, 5.302, 11.207], [9.651, 3.703, 9.832], [3.462, 0.288, 5.286], [4.916, 3.97, 7.409], [0.952, 1.858, 14.509], [5.888, 2.631, 11.339], [9.313, 2.744, 8.584], [5.221, 3.952, 12.066], [0.502, 9.185, 8.024], [3.103, 0.416, 18.288], [4.503, 4.146, 21.973], [2.027, 2.391, 23.731], [4.836, 5.896, 23.785], [10.086, 2.389, 23.785], [2.027, 5.893, 23.732], [5.177, 9.625, 16.483], [7.103, 8.426, 16.587], [3.393, 9.393, 22.258], [7.276, 9.394, 23.729], [5.981, 7.642, 23.359], [0.729, 4.138, 23.36], [4.503, 0.644, 21.974], [1.975, 7.644, 21.772], [0.728, 7.639, 23.359], [10.224, 9.256, 14.884], [4.057, 2.001, 16.288], [0.732, 0.639, 23.361], [8.644, 9.392, 22.258], [2.928, 5.834, 20.075], [5.973, 4.274, 16.274], [9.756, 0.64, 21.973], [4.214, 2.183, 18.424], [7.226, 7.639, 21.772], [8.912, 1.531, 13.742], [2.027, 9.391, 23.731], [1.358, 6.812, 17.664], [7.277, 5.894, 23.732], [6.207, 6.128, 19.128], [3.513, 9.006, 20.13], [7.331, 4.324, 19.667], [8.333, 4.02, 17.846], [8.18, 2.486, 20.135], [2.139, 7.67, 19.59], [2.019, 4.072, 19.623], [3.392, 5.895, 22.258], [5.978, 0.642, 23.36], [4.835, 9.392, 23.785], [7.273, 2.391, 23.73], [4.554, 9.569, 18.517], [7.654, 7.622, 19.616], [10.086, 5.89, 23.783], [1.976, 4.142, 21.775], [3.604, 7.732, 17.906], [8.642, 2.389, 22.259], [8.643, 5.89, 22.258], [4.833, 2.396, 23.786], [8.404, 9.462, 20.153], [9.616, 1.08, 18.502], [8.315, 7.364, 15.168], [9.753, 4.138, 21.974], [7.584, 9.955, 15.357], [3.393, 2.394, 22.258], [7.225, 0.641, 21.774], [6.058, 6.755, 16.388], [5.978, 4.143, 23.361], [4.847, 0.539, 15.179], [7.223, 4.144, 21.775], [8.564, 5.882, 20.153], [1.976, 0.644, 21.773], [9.754, 7.641, 21.971], [4.982, 5.366, 17.662], [5.485, 0.744, 19.315], [3.29, 4.062, 17.997], [7.561, 0.694, 19.495], [3.271, 2.554, 20.152], [4.504, 7.644, 21.971], [10.086, 9.39, 23.784], [1.032, 0.262, 18.512], [8.527, 7.639, 17.82], [6.602, 5.667, 14.641], [5.657, 3.655, 18.79], [1.191, -0.02, 14.718], [5.723, 10.537, 13.377], [2.545, 3.728, 15.627], [3.382, 8.045, 13.663], [9.825, 6.014, 17.034], [0.316, 3.862, 16.308], [4.906, 7.217, 14.049], [7.288, 2.802, 16.297], [6.476, 8.928, 18.546], [7.383, 6.243, 12.957], [8.456, 9.099, 13.011], [2.496, 1.058, 11.116], [2.34, 7.994, 15.397], [10.065, 2.946, 17.845], [6.535, 1.808, 14.905], [0.789, 4.683, 14.035], [9.863, 3.175, 14.388], [0.765, 9.03, 19.362], [9.138, 2.194, 16.127], [7.052, 1.547, 17.618], [3.451, 5.782, 16.215], [5.576, 4.287, 13.599], [10.256, 7.085, 13.47], [1.139, 0.021, 16.597], [7.584, 0.2, 13.65]]}, "run_times": ["melt and quench of 2 cells with the learned potential PET-MAD, 64 runs (169 atoms): 2,121 to 4,996 s each on 4 vCPUs (AMD EPYC, Intel Xeon).", "r²SCAN relaxation, 128 runs (169 atoms): 104 to 1,045 s each on 16 vCPUs (AMD EPYC, Intel Xeon).", "HSE06 single point, 4 runs (169 atoms): 406 to 755 s each on 16 vCPUs (AMD EPYC)."]}